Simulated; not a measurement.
{"material": "amorphous Si₂₂In₁₇Te₆₁", "nominal_atomic_percent": {"In": 17.0, "Si": 22.0, "Te": 61.0}, "how_its_cells_were_made": "A learned potential (a NEP) cooled 6 melts of about 100 atoms (starting temperature 1200 K) at 0.7 K/ps, under 0.3 GPa, and another, PET-MAD, annealed them. VASP, in r²SCAN+rVV10 without spin, then relaxed each glass's atoms and volume at 0 K. The melts were cooled under a load, which was chosen to bring six trial glasses near their measured densities. So fast a quench leaves more disorder than a real glass has, and the composition may really crystallise or unmix.", "cell": "Number 2 of 6. One cell's values scatter about the glass's.", "atoms_in_the_cell": {"In": 16, "Si": 22, "Te": 60}, "structure": {"method": "A learned potential's quench, last relaxed in r²SCAN+rVV10 by our DFT code.", "cubic_cell_side_angstrom": 15.119, "positions_angstrom": {"In": [[5.8, 7.39, 3.92], [12.84, 5.44, 13.95], [1.04, 8.03, 2.95], [7.93, 6.69, 10.33], [5.0, 0.62, 12.89], [10.08, 13.62, 3.1], [13.1, 5.82, 2.8], [0.76, 11.05, 7.4], [11.37, 12.29, 10.56], [14.73, 0.21, 7.43], [2.08, 5.12, 9.65], [10.4, 2.55, 4.64], [3.21, 1.4, 6.48], [1.43, 1.66, 12.86], [4.52, 11.0, 2.89], [10.23, 6.94, 6.65]], "Si": [[9.62, 4.31, 12.78], [10.58, 10.95, 13.92], [11.6, 13.05, 13.98], [2.87, 13.95, 0.74], [13.7, 8.58, 5.29], [10.81, 4.07, 8.77], [2.42, 9.22, 10.36], [3.03, 0.91, 1.91], [8.08, 13.49, 13.23], [4.78, 4.18, 5.64], [1.32, 13.52, 3.99], [6.8, 14.27, 9.47], [13.96, 10.12, 13.52], [7.89, 12.79, 5.98], [10.71, 3.44, 1.28], [4.58, 6.61, 11.92], [12.74, 2.73, 8.92], [4.79, 3.97, 3.25], [1.25, 8.4, 12.22], [2.25, 2.75, 0.71], [8.57, 10.63, 5.33], [9.76, 13.79, 7.05]], "Te": [[11.25, 15.1, 5.42], [7.37, 4.12, 13.93], [10.32, 9.97, 11.64], [5.34, 1.6, 2.45], [0.71, 12.91, 1.6], [1.51, 11.54, 10.12], [11.93, 6.33, 8.76], [10.46, 6.58, 12.44], [13.7, 12.56, 12.56], [6.68, 5.3, 2.33], [5.94, 12.73, 7.61], [14.54, 13.04, 5.66], [8.39, 11.61, 14.96], [8.91, 2.05, 2.35], [11.93, 14.28, 1.02], [11.11, 2.57, 14.03], [12.69, 2.97, 2.93], [14.05, 2.89, 6.77], [10.82, 11.15, 4.3], [3.79, 3.09, 13.77], [13.88, 8.36, 11.72], [6.56, 6.74, 13.53], [4.81, 12.4, 0.5], [8.44, 9.03, 7.26], [3.05, 9.86, 6.46], [12.69, 0.25, 9.38], [10.29, 14.4, 12.22], [8.92, 0.3, 8.76], [5.05, 4.86, 10.24], [0.9, 2.25, 10.23], [13.61, 9.34, 7.65], [3.7, 8.39, 2.19], [11.48, 7.72, 4.25], [5.91, 2.04, 6.42], [8.96, 3.49, 10.47], [7.39, 13.96, 3.82], [7.16, 9.84, 3.33], [1.27, 10.04, 14.18], [0.02, 6.48, 5.12], [1.47, 0.95, 3.98], [6.88, 12.47, 11.27], [2.21, 14.81, 8.39], [5.75, 6.36, 6.48], [10.5, 5.89, 1.23], [4.79, 9.08, 11.3], [9.25, 4.15, 6.68], [11.41, 12.02, 7.8], [15.01, 2.49, 15.01], [2.41, 4.07, 6.54], [14.87, 6.73, 0.84], [5.44, 1.15, 10.18], [2.24, 6.2, 12.96], [2.46, 4.59, 2.41], [14.55, 10.22, 3.58], [12.25, 9.74, 0.25], [7.22, 0.33, 14.51], [2.57, 14.17, 13.3], [3.61, 12.86, 4.76], [13.85, 3.98, 10.88], [2.18, 7.82, 8.26]]}}, "density": {"method": "The volume that VASP's r²SCAN+rVV10 gave after the learned potential's quench.", "known_error": "It was about 4% under the measured density in 32 chalcogenide glasses and films.", "g_per_cm3": 4.86}, "thermal_conductivity": {"method": "Calculated by the harmonic theory of Allen and Feldman, in r²SCAN+rVV10 without spin, by our plane-wave PAW DFT code. That relaxed the cell's atoms again at its volume, to 0.003 eV/Å, and found its force constants by perturbation theory, at 300 eV and Γ. They were interpolated to 4×4×4 wavevectors, with the long-ranged forces of the Born charges. A mode's diffusivity sums its couplings to the others by the heat flux, and we gave that sum's delta function a Gaussian's standard deviation of 0.33 meV, which is four spacings of the lower half of the modes. The modes have Bose–Einstein statistics, and the structure is frozen at every temperature. Anharmonicity, the long free paths of sound waves, any electrons' heat and a film's interfaces are left out.", "known_error": "It usually reads low, and it failed its check on changes. For about 35 chalcogenide glasses and films at room temperature, it gave a median of about 0.75 of the measured value, and 0.6 to 1.15 for eight in ten. Most bulk selenides read about 0.7, as did Ge₂Sb₂Te₅, the best-measured film, while one laboratory's films and two Te-rich glasses mostly read high. It followed the changes among bulk Ge–Ga–Se glasses, but among like tellurides it did worse than assuming none. Other temperatures are unchecked, and many such glasses soften or crystallise below 600 K.", "at_300_k_w_per_m_k": 0.118, "along_x_y_and_z_at_300_k_w_per_m_k": [0.111, 0.123, 0.121], "by_temperature_w_per_m_k": {"100 K": 0.11, "150 K": 0.114, "200 K": 0.116, "250 K": 0.117, "300 K": 0.118, "400 K": 0.119, "500 K": 0.119, "600 K": 0.119}}, "dielectric_response": {"method": "Perturbation theory in r²SCAN+rVV10 by our DFT code, on one shifted k-point, with the ions' part from the harmonic modes at Γ. One soft mode can dominate that part in a cell.", "known_error": "These weren't checked against measurements, and defect levels in a quenched cell's gap can inflate them. In 99 chalcogenide cells the electronic constant was a median 6% above that of a method in VASP, and the static one 9%. In this cell, the program warned that the k-points may be too few for this response.", "electronic_dielectric_constant": 9.76, "static_dielectric_constant": 15.4, "mean_born_charges_e": {"In": 2.59, "Si": 1.69, "Te": -1.31}}, "run_times": ["r²SCAN+rVV10 relaxation, perturbation theory with a field and Allen–Feldman sums in our DFT code (98 atoms): 1,032 s on 16 vCPUs (AMD EPYC)."]}